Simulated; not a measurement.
{"formula": "AgAuP4", "space_group": "Cmmm", "property": "band gap", "method": {"name": "HSE06, without phonons or spin–orbit coupling, but for the values that name the coupling", "program": "dft", "known_error": "In our tests HSE06 closed several narrow gaps, of up to 0.3 eV, and an optical one of 0.75 eV. A zero can also be false where the real crystal has a lower symmetry."}, "values": {"band_gap_eV": 0.0, "band_gap_with_spin_orbit_eV": 0.0}, "structure": {"cell": {"a": 3.247, "b": 9.308, "c": 7.795}, "sites": [["Ag", "2a", 0, 0, 0], ["Au", "2d", 0, 0, 0.5], ["P", "8n", 0, 0.172, 0.2623]], "relaxed_in": "r²SCAN", "starting_structure": "a calculated one from the Alexandria database"}, "ground_state": {"method": "r²SCAN", "program": "dft", "energy_above_hull_meV_per_atom": 64, "band_gap_eV": 0.0, "band_gap_with_spin_orbit_eV": 0.0, "magnetic_order": "none"}, "notes_on_the_results": {"notes": ["When HSE06 is made self-consistent with spin–orbit coupling, there is still no gap."]}, "run_times": {"this_property": ["HSE06 single point with band energies (6 atoms, 144 k-points, bands at 9 k-points): 14 s on 16 vCPUs (AMD EPYC).", "r²SCAN+SOC single point with band energies (6 atoms, 240 k-points, with a search for the band edges over many further k-points): 9 s on 16 vCPUs (AMD EPYC).", "HSE06+SOC single point with band energies (6 atoms, 144 k-points, bands at 4 k-points): 70 s on 16 vCPUs (AMD EPYC).", "Together these used 25 vCPU-minutes."]}}